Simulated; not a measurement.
{"formula": "MgO", "space_group": "Fm-3m", "property": "point defect", "of": {"defect": "F on O's site"}, "method": {"name": "DD-RSH-CAM supercell at one k-point, with the atoms relaxed from where r²SCAN left them after a search in PBEsol, and corrected for its size, with r²SCAN's changes of energy in a larger supercell of 160 atoms", "program": "VASP 6.6.1, with our DFT code for the band gap and the permittivities, and pydefect 0.10.1 for the correction", "known_error": "Seventeen donors' levels were 0.19 eV from measured ones on average, but the six deeper than 0.1 eV were 0.4 off and the worst 1.7; those tests had no larger supercell and no relaxation in the hybrid."}, "notes": ["Charges from +1 to −1 were calculated, in a supercell of 78 atoms whose images lie 9.9 Å apart. There, at one mean-value k-point, away from Γ, VASP relaxed seven defect structures with PBEsol, and then, with r²SCAN, the best at each charge that the defect held. A relaxation stops, often at its first step in the second functional, once it is predicted to gain under 4 meV more in the first or 8 meV in the second, and that gain is counted. One that runs out of steps may have up to 50 meV left. The size correction (after Kumagai and Oba) uses a static permittivity of 9.8.", "Only the nearest neighbours are listed, so longer bonds may be left out.", "In our tests on nine oxides of Zn, Cd or main-group metals, DD-RSH-CAM's gap was always wider than the measured one, by 0.7 eV on average. So this gap may be too wide, and levels may lie nearer one edge or both than is given.", "The remaining notes are on the crystal's structure and ground state.", "The gap in r²SCAN is typically 20 to 30% too narrow, by our tests."], "caution": "Some of these results are doubtful; see the notes after them.", "values": {"host_band_gap_eV": 8.57, "stable_charges": [1, 0], "further_charges_may_be_stable": true, "transition_levels": [{"charges": "+1/0", "above_valence_band_eV": null, "below_conduction_band_eV": null}]}, "structure": {"cell": {"a": 4.204}, "sites": [["Mg", "4a", 0, 0, 0], ["O", "4b", 0.5, 0.5, 0.5]], "relaxed_in": "r²SCAN", "starting_structure": "a measured one from the Crystallography Open Database"}, "ground_state": {"method": "r²SCAN", "program": "our DFT code", "energy_above_hull_meV_per_atom": 0, "magnetic_order": "none"}, "notes_on_the_results": {"notes": ["VASP then relaxed the perfect cell and two of the defect's structures in DD-RSH-CAM, on the same lattice. The perfect cell's atoms hardly moved. The valence-band top is the perfect cell's highest level, moved by r²SCAN's step from its k-point to the true top, and the gap of 8.6 eV is DD-RSH-CAM's by our DFT code. DD-RSH-CAM's share of exact exchange falls from 100% at short range to 33% at long range, which is the inverse of the crystal's electronic permittivity, and is half way between at 0.3 Å.", "With r²SCAN, VASP also relaxed the states that are stable or nearly so in a larger supercell, of 160 atoms whose images lie 12.6 Å apart, and corrected them likewise. That changed their energies by +0.02 eV at +1. DD-RSH-CAM wasn't run in that cell, and its energies at those charges are given the same changes.", "As the Fermi level rises through the gap, the defect's charge goes from +1 to 0. (+1/0) isn't settled: at a charge of 0, the search for a trapped electron found only one that has at most a quarter of its orbital on any one atom, and whose depth this method can't give. It isn't known whether the defect can turn negative.", "Counting from the valence-band top, the study from r²SCAN's energies, in HSE06's gap of 6.5 eV, has (+1/0) not settled.", "At a charge of +1, it has 6 Mg at 2.21 Å, where O had 6 Mg at 2.10 Å.", "In DD-RSH-CAM some of the charge is in a band at a charge of 0, so that state is left out.", "The defect's own relaxation in DD-RSH-CAM gained 0.01 eV at +1.", "These further numbers aren't settled. A state at a charge of 0 isn't counted, since some of the charge is in a band. If it is counted, then by DD-RSH-CAM's own states, at +1 and 0, (+1/0) lies 0.38 eV below the conduction-band bottom. The energy of an electron in a wide orbital depends on the cell. At its one k-point, the perfect crystal's lowest empty level lies 0.66 eV above the conduction-band bottom, and the electron gains up to 0.66 eV by exchange with itself.", "The remaining notes are on the crystal's structure and ground state.", "Learned potentials relaxed some other structures of this formula and put them higher, and DFT didn't calculate them, so one may still be lower."]}, "run_times": {"this_property": ["Our DFT code, r²SCAN DFPT permittivity and Born charges with their ground state (2 atoms, 8×8×8 k-mesh, 8×8×8 k-mesh for the density and further k-points of its own for the field's response): 7 s on 4 vCPUs (Intel Xeon).", "Our DFT code, RPA@r²SCAN dielectric matrix at one q-point with its ground state (2 atoms, 3×3×3 k-mesh, 167 empty bands, 150 eV screening cutoff): 1 s on 4 vCPUs (Intel Xeon).", "Our DFT code, DD-RSH-CAM single point (2 atoms, 7×7×7 k-mesh): 2 s on 16 vCPUs (Intel Xeon).", "Our DFT code, r²SCAN single point (2 atoms, 8×8×8 k-mesh): 4 s on 4 vCPUs (Intel Xeon).", "Our DFT code, HSE06 single point (2 atoms, 7×7×7 k-mesh): 2 s on 16 vCPUs (Intel Xeon).", "Our DFT code, r²SCAN single point with band energies (2 atoms, 10×10×10 k-mesh, bands at 4 k-points): 6 s on 4 vCPUs (Intel Xeon).", "Our DFT code, r²SCAN DFPT Γ-point phonons, permittivity and Born charges with their ground state (2 atoms, 8×8×8 k-mesh, 8×8×8 k-mesh for the density and further k-points of its own for the field's response): 7 s on 4 vCPUs (Intel Xeon).", "pydefect, finite-size charge corrections, 11 runs: 2 to 3 s each on 4 vCPUs, summing to 23 s.", "Its runs, timed or not, include those on the perfect crystal, and the semilocal search for the defect's structures."]}}